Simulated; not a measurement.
{"formula": "B8P4Br6", "space_group": "P-1", "property": "Bader charges", "method": {"name": "r²SCAN+rVV10, with Bader's analysis of the density", "program": "our DFT code", "known_error": "In our tests on over 100 crystals, our DFT code's and VASP's mean charges of an element differed by 0.01 e in the median, and by about 0.3 e at most, in perchlorates, where our DFT code's match a calculation with all the electrons."}, "notes": ["Sites are numbered by element in the order of the structure's list, and are given only where an element's atoms differ by 0.05 e or more.", "A Bader charge is not an oxidation state: in a salt it's usually smaller, and in an alloy it also counts how the atoms share the space.", "Our own script averages the atoms' charges, and gives any maximum of the density on a bond between two like atoms of a non-metal or metalloid to those atoms.", "The remaining notes are on the crystal's structure and ground state.", "In a crystal of molecules, the gap in r²SCAN+rVV10 was typically 35 to 45% narrower than by G₀W₀ in our tests."], "structure": {"cell": {"a": 7.101, "b": 7.141, "c": 8.511, "alpha": 96.83, "beta": 95.92, "gamma": 95.03}, "sites": [["B", "2i", 0.0379, 0.0583, 0.0887], ["B", "2i", 0.1528, 0.2421, 0.3594], ["B", "2i", 0.1676, 0.0147, 0.2634], ["B", "2i", 0.2415, 0.2021, 0.1757], ["P", "2i", 0.0023, 0.3277, 0.1711], ["P", "2i", 0.0972, 0.9208, 0.7144], ["Br", "2i", 0.2464, 0.3782, 0.5635], ["Br", "2i", 0.2879, 0.8006, 0.3242], ["Br", "2i", 0.471, 0.2819, 0.0922]], "relaxed_in": "r²SCAN+rVV10", "starting_structure": "a calculated one from the Open Quantum Materials Database"}, "values": {"mean_charges_e": {"B": 0.47, "P": -0.04, "Br": -0.6}, "charges_of_unlike_sites_e": {"B1": 0.15, "B2": 0.59, "B3": 0.57, "B4": 0.57}, "mean_basin_volumes_Å3": {"B": 8.1, "P": 27.3, "Br": 40.6}}, "ground_state": {"method": "r²SCAN+rVV10", "program": "our DFT code", "energy_above_hull_meV_per_atom": 294, "magnetic_order": "none"}, "run_times": {"this_property": ["Our DFT code, r²SCAN+rVV10 single point with Bader charges (18 atoms, 112 k-points): 25 s on 16 vCPUs (Intel Xeon)."]}}